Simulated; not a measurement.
{"material": "amorphous Al₆₃Y₂₀Zr₁₇ oxide", "family": "amorphous high-κ oxides", "design": {"base": "Al", "second": "Y", "second_percent": 20, "third": "Zr", "third_percent": 17, "fourth": null, "fourth_percent": 0, "nitrogen": 0}, "nominal_atomic_percent": {"Al": 24.37, "O": 61.32, "Y": 7.74, "Zr": 6.58}, "method": "One cell of this glass, which learned potentials quenched from the melt and DFT then relaxed. One cell's values scatter about the glass's. Springs kept the hot anions from pairing. So fast a quench leaves more disorder than a real glass has, and the composition may really crystallise or unmix. VASP then calculated the cells in r²SCAN+rVV10 at one k-point, without spin. A cell counts as relaxed if no force is over 0.15 eV/Å. A learned potential proposes how the ions follow a strain or a field, and directions in which it slides are pinned. That can leave one cell's modulus a fifth too high. The moduli are Voigt's averages, an upper bound. Neighbours are counted within 1.32 times the cation's usual distance to its three nearest anions, and their means are over the cations. The mean bond length averages each kind of bond's median. The formation energy is from the elements' crystals and molecules, whose runs had their own cutoff and k-meshes, with no correction. The electrons' responses are plain r²SCAN's. The spectrum is of independent electrons on a finer mesh, with the empty bands raised by HSE06's shift. Tauc's line is fitted where α is 30,000 to 200,000 per cm, and no gap is given where it ends well below the cells' lowest transitions. The index is at 633 nm, from ε∞ in a finite field, with that spectrum's dispersion.", "check_against_measurements": {"summary": "Against measurements on dense films and bulk glasses of oxides and oxynitrides, this method's mean error, and its root-mean-square error in a change, were: density 1% low and 5% (45 cases); Young's modulus 18% low and 21% (29 cases); index 1% high and 3% (34 cases); dielectric constant κ 3% low and 37% (76 cases); Tauc gap 13% low and 23% (31 cases, and 1 with no value). Over amorphous materials of all sorts, they were 1% high and 2% for 50 bond lengths, and 1% high and 13% for 53 coordination numbers. No formation energy or thermal conductivity was compared.", "properties": {"density": {"bar": "met", "least_change_taken_as_resolved": "12%"}, "Young's modulus": {"bar": "missed, with an error in a change of 21% (23% among films), against a bar of 11% and 64% for predicting no change", "least_change_taken_as_resolved": "26%"}, "refractive index": {"bar": "missed, with an error in a change of 4.1% among films, against a bar of 3.5% and 19% for predicting no change", "least_change_taken_as_resolved": "7%"}, "dielectric constant κ": {"bar": "missed, with an error in a change of 37% (45% among films), against a bar of 15% and 90% for predicting no change", "least_change_taken_as_resolved": "57%"}, "Tauc gap": {"bar": "missed, with an error in a change of 23%, against a bar of 9% and 39% for predicting no change", "least_change_taken_as_resolved": "26%"}, "mean bond length": {"bar": "missed, with an error in a change of 2.7% among films, against a bar of 2% and 22% for predicting no change", "least_change_taken_as_resolved": "4%"}, "mean coordination number": {"bar": "missed, with an error in a change of 13% (15% among films), against a bar of 10% and 69% for predicting no change", "least_change_taken_as_resolved": "17%"}}}, "atoms_in_the_cell": {"Al": 24, "O": 62, "Y": 8, "Zr": 7}, "density_g_per_cm3": 4.091, "youngs_modulus_gpa": 133.628, "mean_coordination": 5.205, "mean_bond_length_angstrom": 2.013, "formation_energy_ev_per_atom": -3.42, "bulk_modulus_gpa": 101.177, "shear_modulus_gpa": 52.204, "failures": [], "structure_from_the_learned_potential": {"cubic_cell_side_angstrom": 10.673, "positions_angstrom": {"Al": [[9.182, 0.544, 10.479], [4.259, 10.04, 1.487], [6.794, 3.387, 4.234], [10.202, 5.847, 2.046], [3.411, 8.211, 3.839], [3.102, 1.617, 2.391], [5.202, 5.094, 8.655], [6.662, 1.375, 1.635], [1.4, 2.656, 4.91], [0.56, 9.331, 8.179], [2.629, 5.194, 9.931], [5.008, 3.665, 0.829], [7.188, 7.377, 4.629], [7.781, 8.87, 10.148], [7.362, 5.453, 2.346], [8.292, 8.409, 1.97], [4.952, 8.296, 6.703], [0.254, 2.113, 7.51], [7.279, 6.903, 7.773], [0.666, 8.674, 2.21], [8.515, 9.871, 4.411], [4.749, 5.552, 3.802], [1.395, 7.823, 10.535], [8.942, 1.747, 5.373]], "O": [[9.813, 5.117, 9.936], [8.96, 9.212, 5.991], [8.072, 8.304, 8.492], [5.339, 4.174, 4.744], [3.983, 1.311, 8.272], [8.988, 2.32, 9.607], [6.439, 1.954, 3.32], [1.492, 1.633, 6.323], [3.503, 7.451, 7.137], [0.311, 5.745, 3.615], [1.694, 8.527, 3.64], [4.386, 9.116, 5.144], [5.873, 10.562, 2.067], [8.329, 1.257, 1.292], [0.554, 6.244, 6.335], [7.745, 3.046, 5.718], [8.763, 6.79, 4.861], [4.413, 1.216, 5.453], [6.937, 8.016, 0.747], [0.386, 7.752, 9.041], [6.394, 3.923, 8.286], [10.226, 10.498, 9.062], [6.28, 4.845, 1.166], [0.07, 1.44, 0.648], [8.478, 5.657, 7.439], [4.082, 4.667, 7.371], [10.137, 3.746, 7.378], [6.76, 1.461, 7.797], [1.122, 2.319, 8.998], [3.942, 5.664, 2.232], [8.634, 6.597, 1.993], [0.952, 9.367, 6.47], [3.93, 3.122, 2.129], [8.078, 4.223, 3.382], [7.214, 0.19, 5.396], [7.313, 8.845, 3.579], [4.313, 4.632, 10.114], [5.668, 9.671, 7.616], [4.138, 8.414, 2.24], [1.624, 2.236, 3.176], [0.557, 7.077, 1.29], [6.423, 7.399, 6.236], [9.055, 9.381, 0.608], [10.308, 4.107, 1.685], [4.751, 9.594, 10.456], [7.485, 10.553, 9.618], [1.829, 4.19, 0.411], [3.563, 6.576, 4.631], [2.198, 9.825, 8.626], [3.619, 0.145, 3.186], [9.272, 0.695, 4.03], [5.769, 2.098, 0.257], [9.33, 1.312, 7.027], [2.247, 4.169, 5.052], [5.912, 6.642, 8.857], [2.854, 6.882, 10.378], [1.428, 9.35, 0.773], [10.291, 2.839, 4.771], [1.699, 5.241, 8.437], [9.784, 8.908, 3.096], [6.292, 6.377, 3.482], [3.337, 0.824, 0.842]], "Y": [[9.593, 4.896, 5.26], [1.757, 0.538, 10.141], [9.917, 2.127, 2.539], [5.035, 2.729, 6.813], [4.928, 7.051, 0.652], [2.116, 4.592, 2.641], [2.893, 10.576, 6.694], [0.026, 7.983, 5.078]], "Zr": [[10.403, 5.923, 8.269], [0.038, 3.393, 10.382], [5.39, 0.491, 9.41], [7.757, 10.255, 7.388], [8.144, 3.081, 7.996], [2.638, 5.773, 6.488], [5.46, 0.133, 4.175]]}}, "structure_relaxed_by_dft": {"cubic_cell_side_angstrom": 10.666, "positions_angstrom": {"Al": [[9.128, 0.538, 10.483], [4.297, 10.06, 1.534], [6.758, 3.411, 4.24], [10.17, 5.836, 2.019], [3.413, 8.221, 3.857], [3.165, 1.658, 2.463], [5.195, 5.094, 8.663], [6.66, 1.389, 1.642], [1.366, 2.679, 4.869], [0.511, 9.308, 8.085], [2.613, 5.162, 9.913], [5.021, 3.648, 0.804], [7.155, 7.373, 4.648], [7.794, 8.82, 10.171], [7.32, 5.482, 2.339], [8.272, 8.414, 1.998], [4.942, 8.295, 6.746], [0.283, 2.169, 7.428], [7.265, 6.902, 7.772], [0.653, 8.655, 2.165], [8.591, 9.839, 4.455], [4.709, 5.57, 3.799], [1.383, 7.816, 10.484], [8.822, 1.684, 5.323]], "O": [[9.743, 5.054, 9.875], [9.037, 9.189, 6.049], [8.081, 8.263, 8.52], [5.301, 4.196, 4.737], [3.971, 1.322, 8.297], [8.973, 2.264, 9.573], [6.475, 1.946, 3.35], [1.526, 1.656, 6.272], [3.486, 7.444, 7.168], [0.287, 5.761, 3.59], [1.703, 8.526, 3.58], [4.402, 9.104, 5.165], [5.924, 10.546, 2.092], [8.327, 1.278, 1.297], [0.54, 6.215, 6.324], [7.711, 3.069, 5.719], [8.739, 6.806, 4.857], [4.519, 1.179, 5.504], [6.916, 8.029, 0.791], [0.377, 7.75, 8.999], [6.391, 3.927, 8.307], [9.912, 10.362, 8.82], [6.24, 4.875, 1.162], [0.055, 1.356, 0.585], [8.448, 5.642, 7.413], [4.075, 4.663, 7.379], [10.141, 3.777, 7.346], [6.828, 1.444, 7.824], [1.079, 2.272, 8.959], [3.876, 5.73, 2.243], [8.61, 6.599, 1.984], [1.026, 9.306, 6.4], [3.959, 3.17, 2.145], [8.029, 4.262, 3.388], [7.386, 0.291, 5.431], [7.305, 8.88, 3.657], [4.294, 4.61, 10.103], [5.608, 9.662, 7.679], [4.16, 8.444, 2.278], [1.635, 2.24, 3.158], [0.534, 7.056, 1.241], [6.401, 7.397, 6.252], [9.065, 9.371, 0.629], [10.277, 4.09, 1.66], [4.69, 9.571, 10.487], [7.459, 10.507, 9.683], [1.811, 4.141, 0.387], [3.545, 6.597, 4.66], [2.088, 9.886, 8.598], [3.713, 0.2, 3.262], [9.372, 0.644, 4.011], [5.768, 2.092, 0.274], [9.371, 1.37, 6.971], [2.222, 4.191, 5.018], [5.9, 6.645, 8.865], [2.829, 6.857, 10.348], [1.407, 9.342, 0.722], [10.246, 2.831, 4.739], [1.666, 5.214, 8.436], [9.77, 8.86, 3.095], [6.253, 6.407, 3.478], [3.347, 0.835, 0.932]], "Y": [[9.544, 4.883, 5.234], [1.852, 0.579, 10.16], [9.947, 2.081, 2.525], [5.047, 2.716, 6.856], [4.887, 7.087, 0.656], [2.094, 4.605, 2.615], [2.909, 10.578, 6.664], [0.071, 7.919, 5.026]], "Zr": [[10.371, 5.921, 8.237], [0.008, 3.363, 10.353], [5.403, 0.373, 9.322], [8.046, 10.321, 7.516], [8.15, 3.113, 7.984], [2.636, 5.768, 6.49], [5.563, 0.101, 4.21]]}}, "run_times": ["melt and quench on the learned potential PET-MAD-S 1.6 (with VASP's single points, to correct its pressure), 6 runs (98 to 101 atoms): 6,445 to 9,892 s each on 4 vCPUs (AMD EPYC).", "r²SCAN+rVV10 relaxation in VASP, 6 runs (98 to 101 atoms): 182 to 486 s each on 16 vCPUs (AMD EPYC, Intel Xeon).", "r²SCAN response to a field in VASP, 4 runs (98 to 101 atoms): 1,216 to 1,580 s each on 16 vCPUs (AMD EPYC).", "r²SCAN+rVV10 force constants in VASP, 4 runs (98 to 101 atoms): 576 to 770 s each on 16 vCPUs (AMD EPYC).", "r²SCAN+rVV10 elastic constants in VASP, 6 runs (98 to 101 atoms): 532 to 837 s each on 16 vCPUs (AMD EPYC, Intel Xeon).", "HSE06 levels in VASP, 4 runs (98 to 101 atoms): 164 to 246 s each on 16 vCPUs (AMD EPYC).", "r²SCAN optical spectrum in VASP, 4 runs (98 to 101 atoms): 543 to 967 s each on 16 vCPUs (AMD EPYC)."]}